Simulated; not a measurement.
{"formula": "K4NaCu3F12", "space_group": "Im-3m", "property": "band gap", "method": {"name": "HSE06, without phonons or spin–orbit coupling", "program": "dft", "known_error": "In our tests on 44 magnetic insulators of 3d metals, HSE06 missed the measured gap, mostly an edge of absorption, by 0.7 eV on average, and was usually too wide."}, "notes": ["HSE06 can hold up moments and open a false gap in a compound of more than divalent copper that is really a metal.", "The remaining notes are on the crystal's structure and ground state.", "r²SCAN can choose the wrong magnetic order, or give one to a crystal that really has none."], "caution": "The crystal's structure or ground state is in some doubt; see the notes after the results.", "structure": {"cell": {"a": 8.104}, "sites": [["K", "8c", 0.25, 0.25, 0.25], ["Na", "2a", 0, 0, 0], ["Cu", "6b", 0, 0.5, 0.5], ["F", "12d", 0.25, 0, 0.5], ["F", "12e", 0.2707, 0, 0]], "relaxed_in": "r²SCAN", "starting_structure": "a calculated one from the Alexandria database"}, "values": {"band_gap_eV": 1.15, "gap_type": null, "least_direct_gap_eV": null}, "ground_state": {"method": "r²SCAN", "program": "dft", "energy_above_hull_meV_per_atom": 0, "band_gap_eV": 0.21, "magnetic_order": "antiferromagnetic"}, "notes_on_the_results": {"notes": ["Whether the gap is direct is left open, since the calculated cell, of 40 atoms, is nearly 8 copies of a smaller one, whose bands it folds together.", "The remaining notes are on the crystal's structure and ground state.", "In its magnetic order, a distortion strains the crystal by up to 1.0% and shifts atoms by up to 0.07 Å, which is averaged out in the structure that is given."]}, "run_times": {"this_property": ["HSE06 single point with band energies (40 atoms, 3×3×3 k-mesh, bands at 5 k-points, spin-polarised): 2.2 min on 32 vCPUs (Intel Xeon)."]}}